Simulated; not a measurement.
{"material": "A free film of rock salt (Fm-3m) MgO with (100) faces, 8 layers of cations thick, in a 2×2 cell, at its crystal's own lattice, with 1 × (H2O taken up) on each face of the cell", "series": ["A free film of rock salt (Fm-3m) MgO with (100) faces, 8 layers of cations thick, in a 2×2 cell, at its crystal's own lattice, with n × (H2O taken up) on each face of the cell. What changes is the number n.", "A free film of rock salt (Fm-3m) MgO with (100) faces, 8 layers of cations thick, in a 2×2 cell, at its crystal's own lattice, with both faces ended alike. What changes is the ending."], "method": "Plane-wave PAW DFT in VASP 6.6.1, with static nuclei and a 600 eV cutoff, on a neutral periodic film of Mg32O34H4 with 14 Å of vacuum and a dipole correction. It was cut from the crystal's r²SCAN+rVV10 structure (indexed on a cell of 4.187, 4.187 and 4.187 Å at 90.0°, 90.0° and 90.0°), with a face of 5.921 × 5.921 Å at 90.0°. Energies are on a 2×2 k-mesh that is shifted off Γ. Levels are on a 3×3 one with Γ, which can miss a band's edge, and so are HSE06's energies, as differences from r²SCAN+rVV10's. One-shot HSE06 is HSE06's energy and levels on r²SCAN+rVV10's orbitals, without self-consistency. There is no vibrational energy, substrate or electrode. The learned potential PET-MAD, with an electrostatic term of ours, relaxed 453 arrangements of a face on 1 cut of the crystal, with the inside held, and then 43 whole films. With its steps, r²SCAN+rVV10 relaxed 1 structure. No larger cell was searched, and no other phase unless the film fell into it. Its cations were cut only as they can be in the face's smallest cell. Every atom was free, with no symmetry. The other functionals' values are single points on that structure and on its crystal's. By our own marks, a film keeps its phase if at most a twentieth of its middle layers' bonds break, as few are new, and as vectors they lie within 0.35 Å of the crystal's on average. A bond that moves by over 1.2 Å counts as broken.", "known_errors": ["r²SCAN+rVV10's adsorption energies of water, with no vibrations, against 10 heats measured on oxides' powders: 39% off on average (our mark is 25%), and 10 are too large in size; the changes between them are 59% off (mark 50%), and 26 of 33 go the right way. This missed our marks.", "r²SCAN+rVV10's adsorption energies of water and ammonia, with no vibrations, against 6 from thermal desorption off single faces of TiO2 and MgO: 24% off on average (our mark is 25%), and 5 are too large in size; the changes between them are 40% off (mark 50%), and 6 of 6 go the right way. This met our marks.", "r²SCAN+rVV10's surface energies with water, against 7 measured on powders: 62% off on average (our mark is 25%), and 0 are too large in size; the changes between them are 92% off (mark 50%), and 13 of 17 go the right way. This missed our marks.", "The crystals' ionisation energies in HSE06, one-shot or self-consistent, against 9 from photoemission on oxides and GaN: 7% off on average (our mark is 10%), and 3 are too large in size; the changes between them are 71% off (mark 50%), and 24 of 27 go the right way. This missed our marks.", "A search with twice the effort, from another seed, found a lower form, by over 0.02 J/m², in 3 of 34 films with an ending or moved ions that keep their phase. The largest gain was 0.09 J/m², or 8% of their mean surface energy.", "The records give the forms so found, but a film with no such start may have missed as much.", "With hydrogen on the faces, the levels depend on which of several nearly tied arrangements is lowest. In 33 of our first 94 watered films with several forms, those within 0.1 eV of each other differed by over 0.5 eV in the vacuum's step, and by up to 1.9 eV, or 30% of an ionisation energy.", "In PBEsol, Quantum ESPRESSO's energies for each area differ from VASP's by 1.1% on average, in 82 of our bare films.", "On average over the 12 of our bare MgO films that had both, one-shot HSE06 differs from self-consistent HSE06 by 0.3% in the energy for each area, +0.18 eV (+3.1%) in the ionisation energy and +0.05 eV (+1.3%) in the gap."], "thickness_at_the_crystal's_density_nm": 1.67, "r²SCAN+rVV10_phase": "Of the 144 bonds that its middle has as cut, it has broken 0, and it has made 0 new. As vectors they lie 0.01 Å from the crystal's. The coordination there is 6.0. So it keeps its phase.", "energies": {"about": "The film's energy over that of its crystal and the gases, for the area of its two faces, so it's their mean. The cell takes up 2 H2O, as free molecules at 0 K.", "surface_energy_J_per_m2": {"r²SCAN+rVV10": 0.979, "r²SCAN": 0.835, "PBEsol": 0.733, "LDA": 0.813, "one-shot HSE06": 0.78, "spread_as_percent_of_the_main_value": 25}, "the_compound's_usual_phase": "rock salt (Fm-3m)", "the_film's_energy_over_that_phase's_crystal_and_the_gases_meV_per_cation": {"r²SCAN+rVV10": 133.8, "r²SCAN": 114.3, "PBEsol": 100.2, "LDA": 111.3, "one-shot HSE06": 106.6}, "coverage": "2.85 × (H2O taken up) per nm²", "energy_of_the_change_from_the_bare_film_eV": {"for": "each (H2O taken up)", "r²SCAN+rVV10": -0.668, "r²SCAN": -0.572, "PBEsol": -0.587, "LDA": -0.832, "one-shot HSE06": -0.439, "methods_agree_on_the_sign": "yes"}}, "r²SCAN+rVV10_stress": {"about": "The film's stress beyond its crystal's, as the mean of its two faces. It's positive where a face would shrink, and x is along the cell's first axis.", "surface_stress_N_per_m": {"xx": 2.95, "yy": 2.97, "xy": 0.02}}, "levels_eV": {"the_top's_vacuum_over_the_bottom's": {"r²SCAN+rVV10": 0.0, "r²SCAN": 0.0, "PBEsol": 0.0, "LDA": 0.0}, "about_the_edges": "Against the vacuum beside each face. The film's own edges are its last filled and first empty levels, wherever in the film they lie. The crystal's edges are those of the bulk, placed by the mean potential at the middle layers' cations, so they leave out surface states and confinement.", "the_film's_own_edges": {"r²SCAN+rVV10": {"top": {"ionisation_energy": 5.57, "electron_affinity": 1.43}, "bottom": {"ionisation_energy": 5.56, "electron_affinity": 1.43}, "gap": 4.14}, "one-shot HSE06": {"top": {"ionisation_energy": 6.35, "electron_affinity": 1.35}, "bottom": {"ionisation_energy": 6.35, "electron_affinity": 1.34}, "gap": 5.0}}, "the_crystal's_edges": {"r²SCAN+rVV10": {"top": {"ionisation_energy": 5.56, "electron_affinity": -0.19}, "bottom": {"ionisation_energy": 5.55, "electron_affinity": -0.2}, "gap": 5.75}, "one-shot HSE06": {"top": {"ionisation_energy": 6.33, "electron_affinity": -0.26}, "bottom": {"ionisation_energy": 6.33, "electron_affinity": -0.27}, "gap": 6.6}}, "change_in_the_crystal's_ionisation_energy_from_the_bare_film_as_the_faces'_mean": {"r²SCAN+rVV10": 0.09, "one-shot HSE06": 0.09, "methods_agree_on_the_sign": "yes"}}, "r²SCAN+rVV10_structure": {"about": "Coordinations are Hoppe's effective ones, with their weighted bond lengths. An anion's charge is Bader's, with its hydrogens'. A face's anions are those down to 1.2 Å under its outer layer of cations.", "space_group_within_0.05_A": "P1", "its_cut_leaves_two_like_faces": true, "the_crystal": {"coordination": 6.0, "bond_A": 2.093, "bader_charge_e": 1.67, "anions": ["4 O on 6 cations at 2.09 Å, -1.67 e"]}, "layers_of_cations_from_the_top": {"coordination": [5.2, 6.0, 6.0, 6.0, 6.0, 6.0, 6.0, 5.2], "bond_A": [2.096, 2.097, 2.093, 2.094, 2.094, 2.093, 2.097, 2.096], "bader_charge_e": [1.68, 1.67, 1.67, 1.67, 1.67, 1.67, 1.67, 1.68]}, "spacings_between_them_A": [2.081, 2.1, 2.092, 2.096, 2.092, 2.1, 2.081], "their_changes_from_the_crystal's_percent": [-0.6, 0.3, -0.1, 0.1, 0.0, 0.3, -0.6], "each_face's_anions_and_any_foreign_ones_inside": {"top": ["4 O on 5 cations at 2.10 Å, -1.66 e", "1 OH2 on 1 cation at 2.19 Å, -0.06 e"], "bottom": ["4 O on 5 cations at 2.10 Å, -1.66 e", "1 OH2 on 1 cation at 2.19 Å, -0.06 e"]}, "cell_A": [[5.921, 0.0, 0.0], [0.0, 5.921, 0.0], [0.0, 0.0, 33.7]], "fractional_positions": {"H": "0.3451 0.4422 0.7925; 0.3256 0.6630 0.7675; 0.5758 0.9129 0.2325; 0.5953 0.6919 0.2075", "O": "0.4337 0.5655 0.7823; 0.2478 0.7548 0.7196; 0.2500 0.2500 0.7183; 0.7534 0.2492 0.7178; 0.7530 0.7525 0.7174; 0.5010 0.5011 0.6558; 0.5006 0.0006 0.6553; 0.0023 0.5013 0.6552; 0.0022 0.0008 0.6551; 0.7512 0.2509 0.5933; 0.7512 0.7507 0.5933; 0.2516 0.2510 0.5932; 0.2516 0.7506 0.5932; 0.0013 0.0008 0.5311; 0.0013 0.5008 0.5311; 0.5013 0.0008 0.5311; 0.5014 0.5008 0.5311; 0.7514 0.7508 0.4690; 0.7514 0.2508 0.4690; 0.2513 0.7508 0.4690; 0.2513 0.2508 0.4689; 0.5016 0.0007 0.4068; 0.5016 0.5011 0.4068; 0.0012 0.0007 0.4068; 0.0012 0.5010 0.4067; 0.2523 0.2508 0.3449; 0.2523 0.7513 0.3448; 0.7507 0.2506 0.3448; 0.7511 0.7511 0.3443; 0.0031 0.0026 0.2826; 0.0035 0.4992 0.2822; 0.5001 0.5000 0.2818; 0.4978 0.0048 0.2805; 0.6839 0.8152 0.2177", "Mg": "0.5089 0.4967 0.7197; 0.9996 0.0023 0.7166; 0.5035 0.0022 0.7165; 0.9992 0.5000 0.7162; 0.2523 0.2517 0.6556; 0.2523 0.7503 0.6555; 0.7507 0.7504 0.6555; 0.7509 0.2512 0.6553; 0.5012 0.5008 0.5933; 0.0016 0.0007 0.5932; 0.0015 0.5009 0.5932; 0.5011 0.0007 0.5932; 0.7513 0.2508 0.5311; 0.7513 0.7507 0.5311; 0.2513 0.2508 0.5311; 0.2513 0.7507 0.5311; 0.5014 0.0007 0.4689; 0.5014 0.5008 0.4689; 0.0012 0.0008 0.4689; 0.0013 0.5008 0.4689; 0.7511 0.2507 0.4069; 0.2515 0.7509 0.4069; 0.2516 0.2508 0.4068; 0.7512 0.7508 0.4068; 0.0009 0.5012 0.3447; 0.0007 0.0004 0.3445; 0.5023 0.0003 0.3445; 0.5023 0.5017 0.3444; 0.2492 0.7500 0.2839; 0.7536 0.2523 0.2835; 0.2497 0.2523 0.2834; 0.7590 0.7468 0.2803"}}, "run_times": ["a crystal's r²SCAN+rVV10 relaxation in VASP, with steps from PET-MAD (2 atoms): 89 s on 8 vCPUs (AMD EPYC).", "a search of the faces with the learned potential PET-MAD, 5 runs (16 to 70 atoms): 85 to 474 s each on 16 vCPUs (AMD EPYC, Intel Xeon).", "a film's r²SCAN+rVV10 relaxation in VASP, with steps from PET-MAD (16 atoms): 178 s on 16 vCPUs (AMD EPYC).", "a film's r²SCAN+rVV10 relaxation in VASP, with steps from PET-MAD (70 atoms): 1,179 s on 32 vCPUs (AMD EPYC).", "relaxations with the learned potential PET-MAD (70 atoms): 56 s on 8 vCPUs (Intel Xeon).", "a film's single points in VASP, in r²SCAN+rVV10, r²SCAN, PBEsol and the LDA, with Bader's charges by critic2 (70 atoms): 687 s on 32 vCPUs (AMD EPYC).", "a film's one-shot HSE06 single point in VASP, after one in r²SCAN+rVV10 (70 atoms): 545 s on 32 vCPUs (AMD EPYC).", "a crystal's single points in VASP, in r²SCAN+rVV10, r²SCAN, PBEsol and the LDA, with Bader's charges by critic2, 3 runs (2 to 8 atoms): 55 to 168 s each on 8 vCPUs (AMD EPYC).", "a crystal's one-shot HSE06 single point in VASP, after one in r²SCAN+rVV10, 3 runs (2 to 8 atoms): 62 to 173 s each on 8 vCPUs (AMD EPYC).", "a film's single points in VASP, in r²SCAN+rVV10, r²SCAN, PBEsol and the LDA, with Bader's charges by critic2 (16 atoms): 164 s on 16 vCPUs (AMD EPYC).", "a film's one-shot HSE06 single point in VASP, after one in r²SCAN+rVV10 (16 atoms): 203 s on 16 vCPUs (AMD EPYC).", "a molecule's r²SCAN+rVV10 relaxation in VASP, and its single points in the other functionals (3 atoms): 457 s on 16 vCPUs (AMD EPYC)."]}